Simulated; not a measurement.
{"defect": "a dangling bond on O, backed by one Si", "passivant": "H", "place": "5.4 Å into the amorphous SiO₂ from interface 1, Si(001) under SiO₂", "stack": "SiO₂ on Si(001) (model 3)", "series": ["one dangling bond's passivants (at H115, a dangling bond on O, backed by one Si) in a stack of SiO₂ on Si(001) (model 3), by the passivant", "H on the dangling bonds in a stack of SiO₂ on Si(001) (model 3)", "H, at the dangling bond that H115 leaves in a stack of SiO₂ on Si(001) (model 3), and in stacks of the same bonding, by the stack's biaxial strain", "H, at the dangling bond that H115 leaves in a stack of SiO₂ on Si(001) (model 3), and in stacks of the same bonding, by the channel's share of Ge"], "model": "The clean cell has 208 atoms and is 10.9 × 10.9 Å in the plane. It repeats 18 Å of Si and 12 Å of amorphous SiO₂, with no vacuum. In the plane the Si has r²SCAN's lattice constant (a = 5.444 Å). The film is one small, fully bonded network of about 2.2 g/cm³, which stands in for the glass. The channel's atoms with one, two and three bonds to O number 2, 5 and 2 at interface 1, and 2, 5 and 0 at interface 2. The cell is one of 48 networks that were annealed by switching bonds under a model of springs, with six H atoms on chosen sorts of site. The learned potential PET-MAD relaxed the lowest, and r²SCAN chose among eight for a low energy, a clean gap, a small field in the channel and a usual density. The cell was aged until 47 anneals and pushes with PET-MAD proposed nothing that r²SCAN put 0.01 eV lower. r²SCAN then relaxed its atoms and its period. A real interface has many local structures, and this is only one. The disorder of so small a cell leaves a built-in field of about 0.5 V/nm in the film, in HSE06, which shifts its levels with depth.", "method": "Plane-wave PAW DFT in our DFT code, with waves that fade out about a cutoff of 510 eV and end at 561, the one k-point (¼, ¼, ¼) and 0.01 eV of Gaussian smearing. The meta-GGA r²SCAN and the screened hybrid HSE06 each relaxed all the atoms, at a fixed lattice. The learned potential PET-MAD, which knows no charge, relaxed 11 starts of the bare defect and 13 with the passivant, and proposed their forms. Rough neutral single points, and then the relaxed states' orbitals, suggested which charges could be stable with the Fermi level between about -1.6 and 2.7 eV on HSE06's scale below. No charge past ±4 was tried, nor past ±2 in a cell that differs from the clean one only by an O atom or an added H. r²SCAN relaxed the likeliest forms, and any that were built by rule, with the charge +1, 0 or −1 when bare and 0 with the passivant. In each charge that the passivated one held, it also relaxed any new form among the lowest two that another learned potential found from those forms and 32 or more distortions. HSE06 relaxed the lowest of them, and further starts. Each charge's lowest state was then solved again with a free spin and a search for lower electronic states. A charge counts only if it stays at the defect, and its periodic images are removed by this study's own solution of Komsa and Pasquarello's model for layered dielectrics. The single points are only of the charges that HSE06 holds. So small a cell can't show a shallow level. A layer's band edges are calculated apart, in the same functional on a k-mesh, and lined up by the potential at its inner atoms. They are the bulk material's, and lack a thin layer's confinement, though a monolayer's are those of the lone sheet. A crystal's have r²SCAN's shift from spin–orbit coupling, which nothing else has, and a glass's lie in the tails of its bands. No energy has vibrations or temperature.", "known_errors": "Against 10 measured activation energies of H₂'s reaction with dangling bonds and of the H's loss, with zero-point terms, HSE06 was 0.35 eV off on average (16% of their size). That missed our marks, but beat predicting no change between like cases. The others' mean misses were: HISS 0.36 eV (17%), r²SCAN 0.39 eV (18%). At the Si and Ge of a channel, its barriers counted from H₂ in the gas were on average 0.33 eV too low (21%), and its energies to free an H atom 0.48 eV too high (18%). Some of the measured barriers count from H₂ dissolved in the oxide, which could move that first error by 0.1 eV (6%) either way. Those are all in Si, SiGe, SiC or SiO₂, and no other material's, passivant's or step's energy was checked. r²SCAN's anharmonic X–H stretches were on average 2.6% from 12 measured ones, some of them on free surfaces. That failed our check, as it did no better between like cases than predicting no change. Against 10 measured levels of dangling bonds at Si and SiC under SiO₂, HSE06 was 0.58 eV off on average (28% of the gap). That failed our check, as it did no better between like cases than predicting no change. On Si its +1/0 levels were on average 0.31 eV too low (28%), and its 0/−1 levels 0.13 eV too high (12%). On SiC those of a C adatom over a second-layer C, which may not be the measured centre, were 2.01 eV too high (62%). Against 46 measured levels of main-group defects in bulk crystals, placed in the middle of such stacks' channels, HSE06 gave a value for 43, and was 0.13 eV off on average (7% of the gap). That missed our marks, but beat predicting no change between like cases. Against 24 measured levels of transition metals placed likewise, HSE06 was 0.18 eV off on average (13% of the gap). That passed our check. Against 9 measured levels in insulators, which are less surely assigned, HSE06 gave a value for 7, and was 0.54 eV off on average (8% of the insulator's calculated gap), mostly too low. That missed our marks, but beat predicting no change between like cases. Against 36 measured valence offsets at insulators, HSE06 was 0.73 eV off on average (36% of their size), mostly too low. That missed our marks, but beat predicting no change between like cases. HSE06's isotropic hyperfine couplings were a median of 22% from 9 measured ones. That missed our marks, but beat predicting no change between like cases. This stack's HSE06 barrier for holes from Si into amorphous SiO₂, as a mean over its interfaces, is 0.69 eV (15%) under the median of 4 laboratories' measurements. This stack's HSE06 barrier for electrons from the valence edge of Si into amorphous SiO₂, as a mean over its interfaces, is 0.55 eV (13%) under the median of 2 laboratories' measurements. A 4×4 k-mesh moved r²SCAN's formation energies of seven defects by up to 0.03 eV (about 1%) in a stack on Si that is 12 Å wide, and a Si vacancy's by 0.18 eV (about 5%) in one of 11 Å. The search for forms had one round unless the method says two, and it can miss a lower one, above all in a glass. After one round, a harder search put some charge over 0.1 eV lower in r²SCAN in 18 of 70 random defects, by 0.55 eV on average (19% of those formation energies) and up to 1.3. After two, a third round did so in 8 of 50 others, by 0.47 eV on average (23% of those formation energies) and up to 1.0. A state with fewer than two unpaired electrons had our DFT code's light search for lower electronic states, and its standard one lowered none of 180 such states. In 139 defects, VASP's r²SCAN levels on the same structures differed by 0.02 eV on average (0.8% of the first layer's HSE06 gap). In 73 cases drawn at random, a wider search from another seed found a passivated form over 0.1 eV lower in r²SCAN for 21, by up to 3.44 eV (74% of its binding energy). In 69 cases, VASP's r²SCAN binding energy on the same structures differed by 0.03 eV on average (0.5%).", "notes": ["The passivated site is the clean stack's own, which was built round this H.", "In each charge the search preferred forms in which the passivant stays as a cap on that atom. One with other bonds can be lower.", "The lone interstitial: In HSE06's charge +1 it brings the new bond O114–H209. In HSE06's charge −1 it brings the new bond Si136–H209.", "Bare: The defect may have further levels in its own layer's wider gap, since a charge whose orbital lies in the bands of Si can't be kept on it here.", "Bare: At a level outside the gap of Si, one of the two charges would in time give its carrier to those bands. It stays at the defect here, since this thin cell's gap is wider or its own atoms hold it.", "With the passivant: No other charge was run, as no form had an orbital at the defect that could take one in that range. This cell can't show a shallow level.", "With the passivant: The defect may have further levels in its own layer's wider gap, since a charge whose orbital lies in the bands of Si can't be kept on it here."], "conventions": "Edges, levels and orbitals count from each functional's own valence edge of Si, where that layer comes nearest to the bare defect, though a lone interstitial inside that layer counts from the edge at its own place. A built-in field makes that edge vary with depth, which moves any energy that changes the charge. A binding energy is what it takes to remove the passivant, and a reaction energy is negative where passivation gives energy off. An energy at an edge or at mid-gap has the Fermi level there in Si, and each defect in its lowest held charge. Atoms keep their numbers in the clean stack, added ones follow those, and z runs across the layers. Each near atom is at its periodic image nearest the defect, so a bond may cross the cell's edge. An IAO charge is an atom's charge in our DFT code's intrinsic atomic orbitals.", "band_edges_eV": {"HSE06": {"Si": {"valence": 0.0, "conduction": 1.13}, "amorphous SiO₂": {"valence": -3.76, "conduction": 3.71}}, "HISS": {"Si": {"valence": 0.0, "conduction": 1.41}, "amorphous SiO₂": {"valence": -4.26, "conduction": 4.28}}, "TASK": {"Si": {"valence": 0.0, "conduction": 1.0}, "amorphous SiO₂": {"valence": -3.56, "conduction": 4.94}}, "r²SCAN": {"Si": {"valence": 0.0, "conduction": 0.76}, "amorphous SiO₂": {"valence": -3.17, "conduction": 3.19}}, "G₀W₀ from HSE06, in the bulk crystal, on HSE06's scale, with no like correction to the defect's levels": {"known_error": "G₀W₀'s edges aren't shown to be better than the hybrids'. It has no vertex terms or vibrations, its gap of Si is 1.41 eV, or 26% over the 1.12 measured at room temperature, and a start from r²SCAN made seven crystals' gaps 6 to 15% narrower.", "Si": {"valence": -0.55, "conduction": 0.86}}}, "binding_energy_eV": {"against a free H atom": {"with both in charge 0": {"HSE06": 5.42, "HISS": 5.45}, "at the valence edge": {"HSE06": 5.32, "HISS": 5.45, "r²SCAN": 4.99}, "at mid-gap": {"HSE06": 4.76, "HISS": 4.92, "r²SCAN": 4.61}, "at the conduction edge": {"HSE06": 4.19, "HISS": 4.22, "r²SCAN": 4.23}}, "against interstitial H, as found at one place 5.4 Å into the amorphous SiO₂": {"at the valence edge, where HSE06 gives that the charge +1": {"HSE06": 3.55, "r²SCAN": 3.5}, "at mid-gap, where HSE06 gives that the charge +1": {"HSE06": 3.55, "r²SCAN": 3.5}, "at the conduction edge, where HSE06 gives that the charge −1": {"HSE06": 3.54, "r²SCAN": 3.5}}}, "reaction_energy_at_mid-gap_eV": {"exchanging atoms with H₂ molecules": {"HSE06": -2.49, "HISS": -2.66, "r²SCAN": -2.28}}, "effect on the gap of Si": {"bare, it has the charge −1 across the gap, as a fixed charge or an ionised acceptor; with the passivant, it is neutral across the gap": ["HSE06", "r²SCAN"], "bare, it has a deep level in the gap; with the passivant, it is neutral across the gap": ["HISS"]}, "lowest_held_charges_as_the_Fermi_level_rises_through_that_gap": {"bare": {"HSE06": ["−1"], "HISS": ["0", "−1"], "TASK": ["−1"], "r²SCAN": ["−1"]}, "passivated": {"HSE06": ["0"], "HISS": ["0"], "r²SCAN": ["0"]}}, "charge_transition_levels_eV": {"bare": {"0/−1": {"HSE06": -0.1, "HISS": 0.18, "TASK": -0.59}}, "passivated": "No deep level was found."}, "agreement_of_the_functionals": {"spread_of_the_binding_energy_at_mid-gap": "0.31 eV, or 7% of HSE06's binding energy", "all_give_the_reaction_with_the_elements_one_sign": true, "all_give_one_effect_on_the_gap": false}, "bare_at_mid-gap_in_HSE06": [{"charge": "−1", "net_spin_moment_mu_B": 0, "atoms": [{"atom": "O114", "bonds_angstrom": {"Si124": 1.532}, "iao_charge": -1.06, "iao_charge_in_the_clean_stack": -0.86}], "largest_move_of_a_host_atom_angstrom": {"within 5 Å": 0.28, "beyond": 0.11}, "localised_orbitals": [{"eV": -1.67, "spin": "both", "filling": 1.0, "share_on_the_near_atoms": 0.95, "largest_shares": {"O114": 0.7}}, {"eV": -0.11, "spin": "both", "filling": 1.0, "share_on_the_near_atoms": 0.99, "largest_shares": {"O114": 0.84}}, {"eV": -0.09, "spin": "both", "filling": 1.0, "share_on_the_near_atoms": 0.99, "largest_shares": {"O114": 0.83}}], "included_correction_for_periodic_images_eV": 0.17}], "passivated_in_HSE06": [{"charge": "0", "net_spin_moment_mu_B": 0, "atoms": [{"atom": "O114", "bonds_angstrom": {"H115": 0.96, "Si124": 1.61}, "bond_angles_degrees": [120.8], "iao_charge": -0.86, "iao_charge_in_the_clean_stack": -0.86}, {"atom": "H115", "bonds_angstrom": {"O114": 0.96}, "iao_charge": 0.4, "iao_charge_in_the_clean_stack": 0.4}], "distances_across_the_defect_angstrom": {"O114–H115": 0.96}, "largest_move_of_a_host_atom_angstrom": {"within 5 Å": 0.01, "beyond": 0.0}, "included_correction_for_periodic_images_eV": 0.0, "near_atoms_angstrom": {"H115": [0.22, 0.21, 0.37], "O114": [-0.22, -0.21, -0.37], "Si124": [0.03, 0.31, -1.88], "O148": [0.99, 1.18, 1.86], "O166": [-0.15, 1.92, -2.04], "O168": [1.73, 2.22, -0.33], "O157": [1.49, -0.09, -2.44], "O162": [-0.99, -0.35, 2.71], "O177": [-1.1, -0.43, -2.76], "Si142": [0.29, 0.53, 3.16], "Si119": [2.17, 2.08, 1.2], "Si126": [0.59, 3.04, -1.14], "O158": [3.47, -0.53, -0.72], "O147": [-0.4, 3.68, -0.03], "Si127": [2.96, -0.7, -2.24], "O180": [3.57, 1.29, 1.2], "O178": [1.38, -0.41, 3.88], "Si138": [-1.73, -1.79, -3.32], "O192": [-1.06, -3.15, -2.74]}}], "hydrogen's_vibrations_in_r²SCAN": {"charge": "0", "stretches_with_only_that_bond's_atoms_moving_per_cm": [{"bond": "O114–H115", "length_angstrom": 0.963, "with_H": {"harmonic": 3751, "anharmonic_fundamental": 3546}, "with_D": {"harmonic": 2731, "anharmonic_fundamental": 2622}}], "harmonic_modes_of_its_H_with_all_other_atoms_held_per_cm": [445, 879, 3643], "their_zero_point_energy_eV": {"H": 0.308, "D": 0.218}}, "higher_forms_with_the_passivant": {"charge 0": {"r²SCAN": [{"eV_higher": 0.06, "net_spin_moment_mu_B": 0}]}}, "run_times": ["r²SCAN relaxation in our DFT code, 28 runs (207 to 209 atoms): 26 to 572 s each on 16 vCPUs (AMD EPYC, AMD EPYC 9755, Intel Xeon, Intel Xeon 6975P-C).", "search of the defect's forms with the learned potential PET-MAD, 4 runs (207 to 209 atoms): 105 to 384 s each on 16 vCPUs (AMD EPYC, Intel Xeon).", "r²SCAN single point with a search for lower states in our DFT code, 4 runs (207 to 209 atoms): 66 to 137 s each on 16 vCPUs (AMD EPYC, Intel Xeon 6975P-C).", "r²SCAN rough single points on the proposed forms in our DFT code, 7 runs (207 to 209 atoms): 50 to 160 s each on 16 vCPUs (AMD EPYC, Intel Xeon Platinum 8488C).", "HSE06 relaxation in our DFT code, 4 runs (207 to 208 atoms): 13 to 27 s each on one H200.", "HSE06 single point with a search for lower states in our DFT code, 4 runs (207 to 208 atoms): 27 to 42 s each on one H200.", "HSE06 relaxation in our DFT code, 5 runs (207 to 209 atoms): 13 to 42 s each on one H100.", "HISS single point with a search for lower states in our DFT code (207 atoms): 73 s on one H100.", "HISS single point with a search for lower states in our DFT code, 3 runs (207 to 208 atoms): 46 to 50 s each on one H200.", "TASK single point with a search for lower states in our DFT code, 3 runs (207 to 208 atoms): 72 to 213 s each on 16 vCPUs (AMD EPYC).", "relaxations with a learned potential, and not DFT, 7 runs (208 to 209 atoms): 5 to 16 s each on one shared H100.", "r²SCAN displacements of hydrogen in our DFT code (208 atoms): 210 s on 16 vCPUs (AMD EPYC).", "r²SCAN relaxation in our DFT code, 6 runs (208 to 209 atoms): 10 to 21 s each on one H100.", "r²SCAN single point with a search for lower states in our DFT code, 2 runs (209 atoms): 10 to 11 s each on one H100.", "HSE06 single point with a search for lower states in our DFT code, 3 runs (209 atoms): 25 to 30 s each on one H100."]}